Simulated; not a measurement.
{"formula": "CaRhPtSi2", "space_group": "I-4m2", "property": "plasma frequency and Fermi velocity", "method": {"name": "r²SCAN", "program": "The DFT code and BoltzTraP2 26.3.1", "known_error": "In our tests on 28 metals, its plasma frequencies missed the measured ones by 13% in the median and were mostly too high, most of all in the magnets Fe and FeSn, at 1.7 and 2.6 times the measured."}, "notes": ["BoltzTraP2 interpolated the bands from 264 irreducible k-points. The sums over the Fermi surface are at 300 K, without spin–orbit coupling. The plasma frequency is Drude's, unscreened. All electrons are taken to have one mean free path λ, which isn't calculated. Correlations that make electrons heavier are left out."], "structure": {"cell": {"a": 4.075, "c": 10.122}, "sites": [["Ca", "2a", 0, 0, 0], ["Rh", "2c", 0, 0.5, 0.25], ["Pt", "2d", 0, 0.5, 0.75], ["Si", "4e", 0, 0, 0.3787]], "relaxed_in": "r²SCAN", "starting_structure": "a calculated one from the Alexandria database"}, "values": {"plasma_frequency_eV": 4.16, "rms_fermi_velocity_1e5_m_per_s": 4.77, "resistivity_times_mean_free_path_1e-16_ohm_m2": 15.3, "lowest_plasma_frequency_eV": 4.04, "highest_plasma_frequency_eV": 4.39, "resistivity_times_mean_free_path_along_best_axis_1e-16_ohm_m2": 15.1, "resistivity_times_mean_free_path_along_worst_axis_1e-16_ohm_m2": 15.7}, "ground_state": {"method": "r²SCAN", "program": "dft", "energy_above_hull_meV_per_atom": 28, "magnetic_order": "none"}, "notes_on_the_results": {"notes": ["The plasma frequency is 4.04 eV in the ab plane and 4.39 along c, with a root mean square of 4.16. On their own k-mesh, these sums have 0.49 states per eV and atom at the Fermi level.", "The resistivity times λ is 15.1 × 10⁻¹⁶ Ω m² in the ab plane and 15.7 along c, with a harmonic mean of 15.3."]}, "run_times": {"this_property": ["r²SCAN single point with band energies, 3 runs (5 atoms, 512 k-points): from 13 s (bands at 89 k-points) to 26 s (bands at 320 k-points) on 4 vCPUs (AMD EPYC), summing to 54 s.", "BoltzTraP2, band interpolation and Boltzmann transport, 2 runs (5 atoms, 4 bands): 6 s (89 irreducible k-points) and 7 s (264 irreducible k-points) on 4 vCPUs (AMD EPYC).", "Together these used 4.5 vCPU-minutes."]}}